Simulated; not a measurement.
{"formula": "Ba2Sr3As3", "space_group": "P6_3/mcm", "property": "plasma frequency and Fermi velocity", "method": {"name": "r²SCAN+rVV10", "program": "The DFT code and BoltzTraP2 26.3.1", "known_error": "In our tests on 28 metals, its plasma frequencies missed the measured ones by 13% in the median and were mostly too high, most of all in the magnets Fe and FeSn, at 1.7 and 2.6 times the measured."}, "notes": ["BoltzTraP2 interpolated the bands from 98 irreducible k-points. The sums over the Fermi surface are at 300 K, without spin–orbit coupling. The plasma frequency is Drude's, unscreened. All electrons are taken to have one mean free path λ, which isn't calculated. Correlations that make electrons heavier are left out.", "These are the figures of the magnetic order that is given, and can change much with that order."], "caution": "Some of these results are doubtful; see the notes after them.", "structure": {"cell": {"a": 9.171, "c": 7.478}, "sites": [["Ba", "4d", "1/3", "2/3", 0], ["Sr", "6g", 0.2552, 0, 0.25], ["As", "6g", 0.6139, 0, 0.25]], "relaxed_in": "r²SCAN+rVV10", "starting_structure": "a calculated one from the Alexandria database"}, "values": {"plasma_frequency_eV": 0.73, "rms_fermi_velocity_1e5_m_per_s": 2.61, "resistivity_times_mean_free_path_1e-16_ohm_m2": 261, "lowest_plasma_frequency_eV": 0.52, "highest_plasma_frequency_eV": 1.03, "resistivity_times_mean_free_path_along_best_axis_1e-16_ohm_m2": 150, "resistivity_times_mean_free_path_along_worst_axis_1e-16_ohm_m2": 417, "spin_polarisation_of_current_percent": -28}, "ground_state": {"method": "r²SCAN+rVV10", "program": "dft", "energy_above_hull_meV_per_atom": 20, "magnetic_order": "ferromagnetic", "kind_of_order_is_decided_in_this_method": false}, "notes_on_the_results": {"notes": ["The plasma frequency is 0.52 eV in the ab plane and 1.03 along c, with a root mean square of 0.73.", "The resistivity times λ is 417 × 10⁻¹⁶ Ω m² in the ab plane and 150 along c, with a harmonic mean of 261.", "The mean plasma frequency is 0.44 eV for the majority spin and 0.58 eV for the minority spin, which add in squares. In these sums the two spins have 0.06 and 0.04 states per eV and atom, with root-mean-square velocities of 1.97 and 3.45 × 10⁵ m/s. With one relaxation time, the current's spin polarisation is 28%, in favour of the minority spin.", "In this method it has few carriers, whose number rests on a slight overlap of the bands, so these figures are only rough.", "The remaining notes are on the crystal's structure and ground state.", "The magnetic order is undecided, since a rougher run with opposed spins, which are slight within the atomic spheres, ended near or below parallel spins and wasn't followed up. DFT often gives a metal weak moments that the real one lacks, so this one's may not be real."]}, "run_times": {"this_property": ["r²SCAN+rVV10 single point with band energies, 5 runs (16 atoms, 252 k-points, spin-polarised): from 15 s (bands at 20 k-points) to 1.7 min (bands at 320 k-points) on 16 vCPUs (AMD EPYC), summing to 5.0 min.", "BoltzTraP2, band interpolation and Boltzmann transport, 3 runs (16 atoms): from 2 s (5 bands, 20 irreducible k-points) to 3 s (6 bands, 40 irreducible k-points) on 4 vCPUs (AMD EPYC), summing to 7 s.", "Together these used 80 vCPU-minutes."]}}